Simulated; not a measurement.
{"formula": "LiTl3Np2S6", "space_group": "C2/m", "property": "electric field gradients and quadrupole couplings", "method": {"name": "r²SCAN+rVV10", "program": "dft", "known_error": "In our tests on 74 crystals, none a known magnet or with a U, 83 quadrupole couplings lay typically 10% from the measured ones, but small ones can be far off, and in four salts with nearly degenerate d orbitals Fe's Mössbauer splittings were mostly 1.6 to 3 times too large."}, "notes": ["The gradients are for atoms at rest. Vzz is the tensor's principal value of largest size. A coupling is the size of eQVzz/h, for the isotope's tabulated quadrupole moment Q (Stone, IAEA, INDC(NDS)-0833, 2021). A site's number counts its element's sites in the structure's order.", "Spin–orbit coupling is left out, which can move the gradients at and beside Tl and Np. In our tests it moved some heavy elements' by next to nothing, and Bi's in Bi₂Se₃ by over half.", "We haven't compared a gradient at Tl1 and Tl2 with measurement, so the known error doesn't cover it.", "The gradients are those of the magnetic state, whose order, uneven filling of the orbitals or slight distortion can give a site a gradient or an asymmetry that the structure's symmetry forbids. Where it makes a site's atoms differ, the largest is given. An NQR line leaves out the hyperfine field of that order, which would split it.", "The remaining notes are on the crystal's structure and ground state.", "A partly filled 5f shell has several states in r²SCAN, and a calculation can end in one that is up to 0.1 eV per atom above the lowest, with another gap and another ranking of the magnetic orders.", "The ground state's moments on neptunium are the spins alone, without the orbital moments that spin–orbit coupling brings. The real moments on neptunium, and their order, may be quite different, or they may vanish.", "r²SCAN puts the filled 5f levels of neptunium too high and the empty ones too low, so the real gap may be much wider than r²SCAN's. The ground state leaves out spin–orbit coupling, which may narrow or close its gap.", "r²SCAN+rVV10 can choose the wrong magnetic order, or give one to a crystal that really has none."], "structure": {"cell": {"a": 6.879, "b": 11.953, "c": 7.752, "beta": 106.9}, "sites": [["Li", "2a", 0, 0, 0], ["Tl", "2d", 0, 0.5, 0.5], ["Tl", "4h", 0, 0.1602, 0.5], ["Np", "4g", 0, 0.333, 0], ["S", "4i", 0.2781, 0, 0.8077], ["S", "8j", 0.2409, 0.1741, 0.2028]], "relaxed_in": "r²SCAN+rVV10", "starting_structure": "a calculated one from the Alexandria database"}, "values": {"sites": {"Li": {"Vzz_1e21_V_per_m2": -0.029, "asymmetry": 0.68, "Vzz_axis": "at 12° to its shortest bond (to S)", "isotope": "7Li", "quadrupole_coupling_size_MHz": 0.028, "highest_NQR_line_MHz": 0.015}, "Tl1": {"Vzz_1e21_V_per_m2": -9.05, "asymmetry": 0.21}, "Tl2": {"Vzz_1e21_V_per_m2": -7.28, "asymmetry": 0.43}, "Np": {"Vzz_1e21_V_per_m2": null}, "S1": {"Vzz_1e21_V_per_m2": 1.4, "asymmetry": 0.46, "isotope": "33S", "quadrupole_coupling_size_MHz": 2.34, "highest_NQR_line_MHz": 1.21}, "S2": {"Vzz_1e21_V_per_m2": 1.63, "asymmetry": 0.5, "isotope": "33S", "quadrupole_coupling_size_MHz": 2.74, "highest_NQR_line_MHz": 1.42}}}, "ground_state": {"method": "r²SCAN+rVV10", "program": "dft", "energy_above_hull_meV_per_atom": null, "magnetic_order": "antiferromagnetic"}, "notes_on_the_results": {"notes": ["In 10²¹ V/m², Vzz comes out as +8.52 (asymmetry 0.05) at Np. That isn't given as a value, since the f shell may be partly filled, and this calculation can't be relied on for which of its orbitals are filled.", "The remaining notes are on the crystal's structure and ground state.", "The f electrons can settle in several states here, and a plain start needn't reach the lowest. So after a first relaxation and search of the magnetic orders, the DFT code searched for it, on coarse settings and with no symmetry imposed. The r²SCAN+rVV10 structure and order were then found again, starting from that search's orbitals. A lower state may still exist, as in a larger cell. The crystal isn't compared with competing phases, since their orbitals weren't searched in that way. The ground state wasn't run with spin–orbit coupling, since such a run can't be started from chosen orbitals here."]}, "run_times": {"this_property": ["r²SCAN+rVV10 single point with electric field gradients (24 atoms, 80 k-points, spin-polarised): 6.3 min on 4 vCPUs (Intel Xeon)."]}}